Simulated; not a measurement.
{"formula": "NaPbCu2Cl6", "space_group": "P1", "property": "electric field gradients and quadrupole couplings", "method": {"name": "r²SCAN+U+rVV10 (U = 3 eV on Cu)", "program": "dft", "known_error": "In our tests on 74 crystals, none a known magnet or with a U, 83 quadrupole couplings lay typically 10% from the measured ones, but small ones can be far off, and in four salts with nearly degenerate d orbitals Fe's Mössbauer splittings were mostly 1.6 to 3 times too large."}, "notes": ["The gradients are for atoms at rest. Vzz is the tensor's principal value of largest size. A coupling is the size of eQVzz/h, for the isotope's tabulated quadrupole moment Q (Stone, IAEA, INDC(NDS)-0833, 2021). A site's number counts its element's sites in the structure's order.", "Spin–orbit coupling is left out, which can move the gradients at and beside Pb. In our tests it moved some heavy elements' by next to nothing, and Bi's in Bi₂Se₃ by over half.", "We haven't compared a gradient at Pb with measurement, so the known error doesn't cover it.", "The gradients are those of the magnetic state, whose order, uneven filling of the orbitals or slight distortion can give a site a gradient or an asymmetry that the structure's symmetry forbids. Where it makes a site's atoms differ, the largest is given. An NQR line leaves out the hyperfine field of that order, which would split it.", "The remaining notes are on the crystal's structure and ground state.", "r²SCAN+U+rVV10 can choose the wrong magnetic order, or give one to a crystal that really has none."], "caution": "Some of these results are doubtful; see the notes after them.", "values": {"sites": {"Na": {"Vzz_1e21_V_per_m2": 0.4, "asymmetry": 0.99, "isotope": "23Na", "quadrupole_coupling_size_MHz": 1.0, "highest_NQR_line_MHz": 0.577}, "Pb": {"Vzz_1e21_V_per_m2": 5.74, "asymmetry": 0.67}, "Cu1": {"Vzz_1e21_V_per_m2": -4.36, "asymmetry": 0.22, "Vzz_axis": "at 88° to its shortest bond (to Cl)", "isotope": "63Cu", "quadrupole_coupling_size_MHz": 23.2, "highest_NQR_line_MHz": 11.7}, "Cu2": {"Vzz_1e21_V_per_m2": -5.86, "asymmetry": 0.12, "Vzz_axis": "at 90° to its shortest bond (to Cl)", "isotope": "63Cu", "quadrupole_coupling_size_MHz": 31.2, "highest_NQR_line_MHz": 15.6}, "Cl1": {"Vzz_1e21_V_per_m2": 8.83, "asymmetry": 0.97, "isotope": "35Cl", "quadrupole_coupling_size_MHz": 17.4, "highest_NQR_line_MHz": 10.0}, "Cl2": {"Vzz_1e21_V_per_m2": 7.68, "asymmetry": 0.9, "isotope": "35Cl", "quadrupole_coupling_size_MHz": 15.2, "highest_NQR_line_MHz": 8.55}, "Cl3": {"Vzz_1e21_V_per_m2": 11.2, "asymmetry": 0.55, "isotope": "35Cl", "quadrupole_coupling_size_MHz": 22.1, "highest_NQR_line_MHz": 11.6}, "Cl4": {"Vzz_1e21_V_per_m2": 7.44, "asymmetry": 0.99, "isotope": "35Cl", "quadrupole_coupling_size_MHz": 14.7, "highest_NQR_line_MHz": 8.46}, "Cl5": {"Vzz_1e21_V_per_m2": 9.95, "asymmetry": 0.62, "isotope": "35Cl", "quadrupole_coupling_size_MHz": 19.7, "highest_NQR_line_MHz": 10.4}, "Cl6": {"Vzz_1e21_V_per_m2": 9.04, "asymmetry": 0.69, "isotope": "35Cl", "quadrupole_coupling_size_MHz": 17.9, "highest_NQR_line_MHz": 9.6}}}, "structure": {"cell": {"a": 6.798, "b": 6.637, "c": 6.8, "alpha": 60.68, "beta": 62.94, "gamma": 60.62}, "sites": [["Na", "1a", 0, 0, 0], ["Pb", "1a", 0.4991, 0.5051, 0.4997], ["Cu", "1a", 0.1983, 0.2151, 0.3762], ["Cu", "1a", 0.713, 0.7199, 0.8672], ["Cl", "1a", 0.0585, 0.8885, 0.6138], ["Cl", "1a", 0.3299, 0.5448, 0.1576], ["Cl", "1a", 0.4487, 0.0375, 0.6369], ["Cl", "1a", 0.5704, 0.9436, 0.1128], ["Cl", "1a", 0.8515, 0.4666, 0.6576], ["Cl", "1a", 0.9372, 0.3666, 0.1404]], "relaxed_in": "r²SCAN+U+rVV10 (U = 3 eV on Cu)", "starting_structure": "a calculated one from the Alexandria database"}, "ground_state": {"method": "r²SCAN+U+rVV10", "program": "dft", "energy_above_hull_meV_per_atom": 41, "magnetic_order": "ferromagnetic", "kind_of_order_is_decided_in_this_method": false}, "notes_on_the_results": {"notes": ["By Löwdin's projections, Cu1's d orbitals hold 9.68 electrons, and dxy + dx²−y² − (dxz + dyz)/2 − dz² is −0.23, with z along the axis of Vzz; Cu2's d orbitals hold 9.65 electrons, and dxy + dx²−y² − (dxz + dyz)/2 − dz² is −0.27, with z along the axis of Vzz. These counts move charge from anions to cations, so they compare only between sites with like neighbours, and to about 0.03 electron. A positive imbalance makes Vzz more positive, but uneven p orbitals, which aren't counted, often outweigh it.", "At Na, Pb, Cl1, Cl2, Cl3, Cl4, Cl5 and Cl6, a coarser mesh of k-points may change the gradient by up to a quarter, or by 0.04 × 10²¹ V/m² where it is small.", "Where the asymmetry is near 1, Vzz's sign and axis say little.", "The remaining notes are on the crystal's structure and ground state.", "The crystal's relaxation moved far from the starting structure.", "The magnetic order is undecided, since the lowest states are too close to rank with confidence.", "The electrons with a U may settle in several states, and this is the lowest that a search found in this cell.", "The crystal comes out as a metal with its U, which suits insulators: a U favours moments, and an order of charges or orbitals that would open a gap can be missed."]}, "run_times": {"this_property": ["r²SCAN+U+rVV10 single point with electric field gradients, 2 runs (10 atoms, spin-polarised): 9.1 min (10×10×10 k-mesh) and 9.3 min (1,872 k-points) on 16 vCPUs (Intel Xeon).", "r²SCAN+U+rVV10 single point (10 atoms, 448 k-points, spin-polarised): 4.7 min on 16 vCPUs (Intel Xeon).", "Together these used 6.2 vCPU-hours."]}}